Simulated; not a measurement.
{"formula": "Ca2Al2SiO7", "space_group": "P2_1", "property": "electronic permittivity and Born charges", "method": {"name": "HSE06 perturbation theory, with the ions held, on the structure from r²SCAN", "program": "dft", "known_error": "In our tests of HSE06 on 19 crystals without moments, the electronic permittivity was typically 2% from the measured one, and at worst 35% too low."}, "notes": ["The indices and the reflectance, at normal incidence, hold well below the gap and above the vibrations, and the polarisability is by Clausius and Mossotti's relation. A single permittivity is a mean over directions, and the single index and the reflectance follow from the mean electronic permittivity. The principal indices are listed lowest first, and the birefringence is their spread.", "Tensors have x along a and y in the plane of a and b, and a Born tensor is that of the atom at its site's listed position, with a row for each direction of the field. An element's sites are numbered in the structure's order.", "The structure's stability wasn't tested in HSE06.", "The remaining notes are on the crystal's structure and ground state.", "The gap in r²SCAN is typically 20 to 30% too narrow, by our tests."], "caution": "The crystal's structure or ground state is in some doubt; see the notes after the results.", "values": {"electronic_permittivity": 2.74, "refractive_index": 1.66, "principal_refractive_indices": [1.649, 1.658, 1.659], "birefringence": 0.01, "reflectance_below_the_gap": 0.061, "electronic_polarisability_Å3_per_formula_unit": 13.1, "electronic_permittivity_tensor": [[2.72, 0, 0], [0, 2.75, 0], [0, 0, 2.75]], "born_charges_e": [{"site": "Ca1", "mean": 2.4, "tensor": [[2.5, 0.02, 0.03], [-0.05, 2.3, -0.17], [0.07, -0.17, 2.41]]}, {"site": "Ca2", "mean": 2.39, "tensor": [[2.4, 0.05, 0.01], [0.06, 2.45, -0.25], [-0.04, -0.26, 2.32]]}, {"site": "Al1", "mean": 2.42, "tensor": [[2.45, 0.02, -0.01], [0, 2.41, 0.02], [-0.01, 0, 2.4]]}, {"site": "Al2", "mean": 2.64, "tensor": [[2.15, 0.05, 0], [-0.03, 2.88, -0.03], [-0.02, 0.01, 2.89]]}, {"site": "Si", "mean": 2.92, "tensor": [[2.9, 0.05, -0.03], [-0.02, 2.93, -0.02], [0.01, -0.01, 2.93]]}, {"site": "O1", "mean": -1.91, "tensor": [[-2.09, 0, 0.04], [-0.02, -1.85, -0.08], [0.02, -0.05, -1.8]]}, {"site": "O2", "mean": -1.77, "tensor": [[-2.14, -0.02, 0.03], [-0.02, -1.56, -0.09], [0.03, -0.12, -1.59]]}, {"site": "O3", "mean": -1.79, "tensor": [[-1.59, 0.09, 0.01], [0.11, -1.61, -0.22], [-0.07, -0.23, -2.17]]}, {"site": "O4", "mean": -1.84, "tensor": [[-1.71, 0.13, 0.1], [0.07, -2.04, -0.16], [0.11, -0.13, -1.76]]}, {"site": "O5", "mean": -1.82, "tensor": [[-1.65, -0.14, -0.11], [-0.14, -1.77, -0.16], [-0.06, -0.21, -2.06]]}, {"site": "O6", "mean": -1.78, "tensor": [[-1.53, 0, -0.17], [0.08, -2.2, -0.26], [-0.17, -0.21, -1.6]]}, {"site": "O7", "mean": -1.87, "tensor": [[-1.71, -0.1, 0.12], [-0.09, -1.93, 0.52], [0.14, 0.52, -1.97]]}]}, "measured": ["Measured on Ca2Al2SiO7 (gehlenite, P-421m): refractive index 1.669 (at 589 nm).", "Measured on Ca2Al2SiO7 (gehlenite, P-421m): size of the birefringence 0.011."], "structure": {"cell": {"a": 5.044, "b": 7.674, "c": 7.698, "beta": 90.76}, "sites": [["Ca", "2a", 0.0042, 0, 0.3974], ["Ca", "2a", 0.0213, 0.32, 0.0721], ["Al", "2a", 0.4626, 0.5251, 0.8938], ["Al", "2a", 0.4982, 0.6662, 0.256], ["Si", "2a", 0.4472, 0.8114, 0.6068], ["O", "2a", 0.1978, 0.0247, 0.1119], ["O", "2a", 0.236, 0.3097, 0.3968], ["O", "2a", 0.2996, 0.7491, 0.425], ["O", "2a", 0.3023, 0.3338, 0.8216], ["O", "2a", 0.3077, 0.5741, 0.0902], ["O", "2a", 0.3105, 0.0008, 0.6441], ["O", "2a", 0.3204, 0.6832, 0.7535]], "relaxed_in": "r²SCAN", "starting_structure": "a calculated one from the Alexandria database"}, "ground_state": {"method": "r²SCAN", "program": "dft", "energy_above_hull_meV_per_atom": 0, "magnetic_order": "none"}, "notes_on_the_results": {"notes": ["The remaining notes are on the crystal's structure and ground state.", "Learned potentials relaxed some other structures of this formula and put them higher, and DFT didn't calculate them, so one may still be lower."]}, "run_times": {"this_property": ["HSE06 single point (24 atoms, 8 k-points): 19 s on 16 vCPUs (AMD EPYC).", "HSE06 DFPT permittivity and Born charges with their ground state (24 atoms, 8 k-points, further k-points of its own for the field's response): 59 s on 16 vCPUs (AMD EPYC).", "Together these used 21 vCPU-minutes."]}}